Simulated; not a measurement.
{"formula": "Ga4AsP3", "space_group": "P-43m", "property": "point defect", "of": {"defect": "C on As's site"}, "method": {"name": "r²SCAN supercell at one k-point, searched from several starting structures in PBEsol, corrected for its size, and set against HSE06's band edges", "program": "VASP 6.6.1, with our DFT code for the band edges and the permittivity, and pydefect 0.10.1 for the correction", "known_error": "Twenty-four acceptors' levels were 0.26 eV from measured ones on average, and mostly too deep; formation energies were 0.5 eV off for Schottky and Frenkel pairs, nearly all in halides, and a like calculation of neutral oxygen vacancies was 0.8 eV off."}, "notes": ["Charges from +1 to −1 were calculated, in a supercell of 48 atoms whose images lie 9.5 Å apart. There, at one mean-value k-point, away from Γ, VASP relaxed seven defect structures with PBEsol, and then, with r²SCAN, the best at each charge that the defect held. A relaxation stops, often at its first step in the second functional, once it is predicted to gain under 4 meV more in the first or 8 meV in the second, and that gain is counted. One that runs out of steps may have up to 50 meV left. The size correction (after Kumagai and Oba) uses a static permittivity of 11.8.", "Only the nearest neighbours are listed, so longer bonds may be left out.", "The remaining notes are on the crystal's structure and ground state.", "The gap in r²SCAN is typically 20 to 30% too narrow, by our tests."], "caution": "Some of these results are doubtful; see the notes after them.", "values": {"host_band_gap_eV": 1.94, "stable_charges": [0, -1], "transition_levels": [{"charges": "0/-1", "above_valence_band_eV": 0.05, "below_conduction_band_eV": 1.89, "kind": "shallow acceptor"}], "formation_energy_with_fermi_level_at_valence_band_top_eV": {"0": 2.12, "-1": 2.17}, "formation_energy_with_fermi_level_in_mid_gap_eV": 1.2, "growth_for_these_energies": {"favours_the_defect": "most", "chemical_potentials_from_elements_at_0_K_eV": {"C": 0.0, "As": -0.91}, "in_equilibrium_with": ["the phases into which the crystal would decompose, in its place", "elemental C", "elemental Ga", "solid GaP from the Materials Project"]}}, "structure": {"cell": {"a": 5.505}, "sites": [["Ga", "4e", 0.2542, 0.2542, 0.2542], ["As", "1a", 0, 0, 0], ["P", "3c", 0, 0.5, 0.5]], "relaxed_in": "r²SCAN", "starting_structure": "an ordered model of a disordered alloy, made by putting other elements into a structure from the Materials Project or the Crystallography Open Database and relaxing it with the learned potential PET-OMat"}, "ground_state": {"method": "r²SCAN", "program": "our DFT code", "energy_above_hull_meV_per_atom": 6, "magnetic_order": "none"}, "notes_on_the_results": {"notes": ["Aligned by the mean electrostatic potential, HSE06's valence-band top lies 0.23 eV below r²SCAN's, and its conduction-band bottom 0.14 eV above r²SCAN's, whose gap is 1.57 eV with the supercell's settings. Unless it is said below, a deep level stays put while those edges move, so its depth changes by that edge's shift.", "The level (0/−1) is shallow: no deeper state of its hole was found by a search that began in PBEsol, and a hydrogen-like model with a calculated band mass of 0.53 free-electron masses binds it by roughly 0.051 eV.", "At a charge of −1, it has 4 Ga at 2.04 Å, where As had 4 Ga at 2.42 Å.", "These energies put the crystal 6 meV per atom above its competing phases of other formulas, which is within the functional's error, so it is taken as level with them, which narrows the chemical potentials' range or fixes them.", "With the Fermi level at the valence-band top, the formation energy is 3.59 eV at a charge of +1. By these runs that charge is never stable, and in a larger cell the defect may not keep it."]}, "run_times": {"this_property": ["Our DFT code, r²SCAN single point (8 atoms, 54 k-points): 8 s on 4 vCPUs (AMD EPYC).", "Our DFT code, HSE06 single point with band energies (8 atoms, 54 k-points, bands at 1 k-point): 14 s on 16 vCPUs (AMD EPYC).", "Our DFT code, r²SCAN single point with band energies (8 atoms, 108 k-points, bands at 4 k-points): 9 s on 4 vCPUs (AMD EPYC).", "Our DFT code, r²SCAN DFPT Γ-point phonons, permittivity and Born charges with their ground state (8 atoms, 5×5×5 k-mesh, 7×7×7 k-mesh for the density and further k-points of its own for the field's response): 32 s on 16 vCPUs (AMD EPYC).", "pydefect, finite-size charge corrections, 6 runs: 2 to 3 s each on 4 vCPUs (AMD EPYC), summing to 13 s.", "Its runs, timed or not, include those on the perfect crystal, and any on an element, but not those behind its hull of competing phases."]}}